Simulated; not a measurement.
{"formula": "Ti2CoRhAs2", "space_group": "Pm", "property": "electric field gradients and quadrupole couplings", "method": {"name": "r²SCAN", "program": "dft", "known_error": "In our tests on 74 crystals, 83 quadrupole couplings of various elements lay typically 10% from the measured ones, and within 25% four times in five, though small ones can be far off."}, "notes": ["The gradients are for atoms at rest. Vzz is the tensor's principal value of largest size. A coupling is the size of eQVzz/h, for the isotope's tabulated quadrupole moment Q (Stone, IAEA, INDC(NDS)-0833, 2021). A site's number counts its element's sites in the structure's order.", "The remaining notes are on the crystal's structure and ground state.", "r²SCAN puts the magnetic metals Cr, Fe and Co too low in energy beside many of their compounds, so one that has been made can seem unstable, most of all where that element is among its competing phases."], "caution": "Some of these results are doubtful; see the notes after them.", "structure": {"cell": {"a": 7.015, "b": 4.027, "c": 13.42, "beta": 99.64}, "sites": [["Ti", "1a", 0, 0, 0], ["Ti", "1a", 0.2406, 0, 0.7489], ["Ti", "1a", 0.4881, 0, 0.4868], ["Ti", "1a", 0.7526, 0, 0.2481], ["Ti", "1b", 0.2358, 0.5, 0.246], ["Ti", "1b", 0.48, 0.5, 0.9934], ["Ti", "1b", 0.7389, 0.5, 0.7446], ["Ti", "1b", 0.9893, 0.5, 0.4869], ["Co", "1a", 0.0566, 0, 0.1851], ["Co", "1a", 0.2997, 0, 0.9334], ["Co", "1a", 0.8048, 0, 0.4281], ["Co", "1b", 0.3011, 0.5, 0.4268], ["Rh", "1a", 0.5505, 0, 0.6794], ["Rh", "1b", 0.052, 0.5, 0.681], ["Rh", "1b", 0.555, 0.5, 0.1831], ["Rh", "1b", 0.8036, 0.5, 0.9345], ["As", "1a", 0.1178, 0, 0.3683], ["As", "1a", 0.3564, 0, 0.1178], ["As", "1a", 0.6037, 0, 0.8719], ["As", "1a", 0.8619, 0, 0.6089], ["As", "1b", 0.1236, 0.5, 0.8731], ["As", "1b", 0.3599, 0.5, 0.6081], ["As", "1b", 0.6179, 0.5, 0.3731], ["As", "1b", 0.8788, 0.5, 0.1252]], "relaxed_in": "r²SCAN", "starting_structure": "a calculated one from the Open Quantum Materials Database"}, "values": {"sites": {"Ti1": {"Vzz_1e21_V_per_m2": -0.23, "asymmetry": 0.07, "isotope": "49Ti", "quadrupole_coupling_size_MHz": 1.36, "highest_NQR_line_MHz": 0.292}, "Ti2": {"Vzz_1e21_V_per_m2": -0.21, "asymmetry": 0.18, "isotope": "49Ti", "quadrupole_coupling_size_MHz": 1.23, "highest_NQR_line_MHz": 0.264}, "Ti3": {"Vzz_1e21_V_per_m2": 0.31, "asymmetry": 0.52, "isotope": "49Ti", "quadrupole_coupling_size_MHz": 1.84, "highest_NQR_line_MHz": 0.383}, "Ti4": {"Vzz_1e21_V_per_m2": 0.24, "asymmetry": 0.31, "isotope": "49Ti", "quadrupole_coupling_size_MHz": 1.44, "highest_NQR_line_MHz": 0.305}, "Ti5": {"Vzz_1e21_V_per_m2": -0.23, "asymmetry": 0.37, "isotope": "49Ti", "quadrupole_coupling_size_MHz": 1.37, "highest_NQR_line_MHz": 0.289}, "Ti6": {"Vzz_1e21_V_per_m2": 0.178, "asymmetry": 0.06, "isotope": "49Ti", "quadrupole_coupling_size_MHz": 1.06, "highest_NQR_line_MHz": 0.228}, "Ti7": {"Vzz_1e21_V_per_m2": 0.24, "asymmetry": 0.41, "isotope": "49Ti", "quadrupole_coupling_size_MHz": 1.45, "highest_NQR_line_MHz": 0.305}, "Ti8": {"Vzz_1e21_V_per_m2": -0.139, "asymmetry": 0.0, "isotope": "49Ti", "quadrupole_coupling_size_MHz": 0.831, "highest_NQR_line_MHz": 0.178}, "Co1": {"Vzz_1e21_V_per_m2": -0.27, "asymmetry": 0.39, "isotope": "59Co", "quadrupole_coupling_size_MHz": 2.74, "highest_NQR_line_MHz": 0.578}, "Co2": {"Vzz_1e21_V_per_m2": -0.44, "asymmetry": 0.51, "isotope": "59Co", "quadrupole_coupling_size_MHz": 4.42, "highest_NQR_line_MHz": 0.923}, "Co3": {"Vzz_1e21_V_per_m2": -1.47, "asymmetry": 0.17, "isotope": "59Co", "quadrupole_coupling_size_MHz": 14.9, "highest_NQR_line_MHz": 3.18}, "Co4": {"Vzz_1e21_V_per_m2": -1.2, "asymmetry": 0.03, "isotope": "59Co", "quadrupole_coupling_size_MHz": 12.1, "highest_NQR_line_MHz": 2.6}, "Rh1": {"Vzz_1e21_V_per_m2": 0.92, "asymmetry": 0.07}, "Rh2": {"Vzz_1e21_V_per_m2": 1.0, "asymmetry": 0.17}, "Rh3": {"Vzz_1e21_V_per_m2": 0.29, "asymmetry": 0.95}, "Rh4": {"Vzz_1e21_V_per_m2": 0.53, "asymmetry": 0.44}, "As1": {"Vzz_1e21_V_per_m2": -1.24, "asymmetry": 0.25, "Vzz_axis": "towards a neighbouring Co", "isotope": "75As", "quadrupole_coupling_size_MHz": 9.35, "highest_NQR_line_MHz": 4.72}, "As2": {"Vzz_1e21_V_per_m2": 1.19, "asymmetry": 0.14, "Vzz_axis": "along c", "isotope": "75As", "quadrupole_coupling_size_MHz": 8.92, "highest_NQR_line_MHz": 4.47}, "As3": {"Vzz_1e21_V_per_m2": -1.14, "asymmetry": 0.89, "Vzz_axis": "along b", "isotope": "75As", "quadrupole_coupling_size_MHz": 8.59, "highest_NQR_line_MHz": 4.83}, "As4": {"Vzz_1e21_V_per_m2": 0.61, "asymmetry": 0.2, "Vzz_axis": "at 68° to its shortest bond (to Co)", "isotope": "75As", "quadrupole_coupling_size_MHz": 4.61, "highest_NQR_line_MHz": 2.32}, "As5": {"Vzz_1e21_V_per_m2": -0.96, "asymmetry": 0.27, "Vzz_axis": "at 65° to its shortest bond (to Co)", "isotope": "75As", "quadrupole_coupling_size_MHz": 7.25, "highest_NQR_line_MHz": 3.67}, "As6": {"Vzz_1e21_V_per_m2": 0.57, "asymmetry": 0.25, "Vzz_axis": "along c (towards a neighbouring Co)", "isotope": "75As", "quadrupole_coupling_size_MHz": 4.31, "highest_NQR_line_MHz": 2.18}, "As7": {"Vzz_1e21_V_per_m2": -1.79, "asymmetry": 0.5, "Vzz_axis": "along c (towards a neighbouring Rh)", "isotope": "75As", "quadrupole_coupling_size_MHz": 13.4, "highest_NQR_line_MHz": 7.0}, "As8": {"Vzz_1e21_V_per_m2": -1.11, "asymmetry": 0.13, "Vzz_axis": "at 90° to its shortest bond (to Co)", "isotope": "75As", "quadrupole_coupling_size_MHz": 8.33, "highest_NQR_line_MHz": 4.18}}}, "ground_state": {"method": "r²SCAN", "program": "dft", "energy_above_hull_meV_per_atom": 17, "magnetic_order": "none"}, "notes_on_the_results": {"notes": ["By Löwdin's projections, As1's p orbital along the axis of Vzz holds 1.33 electrons, and the two across it 1.32 each on average; As2's p orbital along the axis of Vzz holds 1.31 electrons, and the two across it 1.31 each on average; As7's p orbital along the axis of Vzz holds 1.33 electrons, and the two across it 1.32 each on average. These counts move charge from anions to cations, so they compare only between sites with like neighbours, and to about 0.03 electron. In our tests an imbalance of under 0.2 electron followed the gradient poorly.", "Where the asymmetry is near 1, Vzz's sign and axis say little.", "The remaining notes are on the crystal's structure and ground state.", "At its size, the gap in r²SCAN is typically 20 to 40% too narrow, by our tests, and can be under half the real one."]}, "run_times": {"this_property": ["r²SCAN single point with electric field gradients (24 atoms, 120 k-points): 63 s on 16 vCPUs (AMD EPYC).", "r²SCAN single point (24 atoms, 120 k-points): 68 s on 16 vCPUs (AMD EPYC).", "Together these used 35 vCPU-minutes."]}}